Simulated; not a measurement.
{"formula": "MgCoPd6", "space_group": "P4/mmm", "property": "optical response and colour of a metal", "method": {"name": "r²SCAN", "program": "dft", "known_error": "In our tests on 21 metals, its reflectance near 633 nm missed the measured one by 4 percentage points in the median, but by 19 to 28 in copper, TiN and AuAl₂, and in an earlier test by 38 in VN."}, "notes": ["The spectrum is that of independent particles, without local fields or spin–orbit coupling. The free electrons' damping isn't calculated, but taken as 0.1 eV. The transitions between bands are smeared by 0.1 eV, and their lifetimes, which would smooth peaks and dips, are left out.", "A reflectance is a flat surface's at normal incidence, and the colour is that of its mirror reflection in daylight. They and ε are means over polarisations. The film is free-standing and has that mean ε, and the sunlight is AM1.5G. The sphere is far smaller than the wavelength, and a value for a range is a mean over photon energy.", "These are the figures of the magnetic order that is given, and can change much with that order. The plasma energy and colour can be far off if the moments are false.", "The lowest plasmon is taken as the first energy at which ε₁ rises through zero with an ε₂ under 2, or under 5 if that zero is sharp.", "The remaining notes are on the crystal's structure and ground state.", "r²SCAN puts the magnetic metals Cr, Fe and Co too low in energy beside many of their compounds, so one that has been made can seem unstable, most of all where that element is among its competing phases.", "r²SCAN can give a metal moments that are too large, or that the real one lacks, and can choose the wrong order."], "values": {"unscreened_plasma_energy_of_free_electrons_eV": 5.43, "least_unscreened_plasma_energy_over_polarisations_eV": 4.87, "polarisation_of_plasmon_and_onset": "across c", "lowest_plasmon_eV": null, "interband_onset_eV": null, "reflectance_percent": {"450 nm": 62, "550 nm": 62, "633 nm": 66, "650 nm": 66}, "permittivity_at_633_nm": {"ε1": -11, "ε2": 19}, "interband_ε2": {"0.5 eV": 65, "0.75 eV": 50, "1 eV": 42, "1.25 eV": 39, "1.5 eV": 27, "2 eV": 19, "3 eV": 12, "5 eV": 5.2}, "plasmonic_quality_−ε1/ε2_at_633_nm": 0.55, "colour_CIELAB": {"L*": 83, "a*": 2, "b*": 1, "C*": 2}, "sunlight_absorbed_by_an_opaque_piece_percent": 31, "daylight_through_a_10_nm_film_percent": 23, "width_of_hyperbolic_range_eV": 0.0, "absorption_of_a_small_sphere_in_water_um2_per_um3": {"400 to 700 nm": 16, "700 to 1350 nm": 3.8}, "mean_interband_ε2_from_800_to_2500_nm": 43}, "structure": {"cell": {"a": 3.865, "c": 7.87}, "sites": [["Mg", "1a", 0, 0, 0], ["Co", "1b", 0, 0, 0.5], ["Pd", "1c", 0.5, 0.5, 0], ["Pd", "1d", 0.5, 0.5, 0.5], ["Pd", "4i", 0, 0.5, 0.2573]], "relaxed_in": "r²SCAN", "starting_structure": "a calculated one from the Alexandria database"}, "ground_state": {"method": "r²SCAN", "program": "dft", "energy_above_hull_meV_per_atom": 33, "magnetic_order": "ferromagnetic"}, "notes_on_the_results": {"notes": ["The free electrons' plasma energy is 5.43 eV (5.7 across c and 4.9 along c). The plasmon is given for light polarised across c, where the crystal conducts best. That polarisation's ε₁ first rises through zero at 7.41 eV, but with an ε₂ of 2.2 that is too damped to count as a plasmon. With such a loss a zero counts only if its width is under a fifth of its energy, and this one's width is 5.36 eV. That polarisation has no plasmon up to 24 eV.", "For light polarised across c, the ε₂ of the transitions between bands is already over 1 at 0.3 eV, the lowest energy that is looked at, so no onset is given.", "At 633 nm, depending on the polarisation, it reflects 67% across c and 63% along c, a contrast of 4 points.", "The absorption of a small sphere of it in water has no strong, clear peak between 0.5 and 5 eV, but rises to 99 μm² per μm³ by 5 eV. The sphere's plasmon needs ε₁ near −3.5 and a small ε₂."]}, "run_times": {"this_property": ["r²SCAN single point with independent-particle optics (8 atoms, 800 k-points, 400-point k-mesh for the optics, 143 bands, k·p interpolation between the k-points, spin-polarised): 3.3 min on 4 vCPUs (AMD EPYC)."]}}